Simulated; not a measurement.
{"formula": "Ga3O3(PO4)", "space_group": "R3m", "property": "point defect", "of": {"defect": "Sm on Ga's site"}, "method": {"name": "r²SCAN supercell at one k-point, searched from several starting structures in PBEsol, corrected for its size, and set against HSE06's band edges, with the 4f electrons of Sm held in the core, as many as Sm³⁺ has", "program": "VASP 6.6.1, with our DFT code for the band edges and the permittivity, and pydefect 0.10.1 for the correction", "known_error": "This sort of defect wasn't checked systematically, but donors' levels deeper than 0.1 eV were 0.4 eV from measured ones on average, and anion vacancies' 0.6 eV; any level at which the 4f shell of Sm gains or loses an electron is missing, and so is any charge that needs one, and localised holes were up to 0.8 eV too deep; formation energies were 0.5 eV off for Schottky and Frenkel pairs, nearly all in halides, and a like calculation of neutral oxygen vacancies was 0.8 eV off."}, "notes": ["Charges from +4 to −2 were calculated, in a supercell of 88 atoms whose images lie 10.2 Å apart. There, at one mean-value k-point, away from Γ, VASP relaxed 21 defect structures with PBEsol, and then, with r²SCAN, the best at each charge that the defect held. A relaxation stops, often at its first step in the second functional, once it is predicted to gain under 4 meV more in the first or 8 meV in the second, and that gain is counted. One that runs out of steps may have up to 50 meV left. The size correction (after Kumagai and Oba) uses a static permittivity of 7.6 to 9.4 by axis.", "The 4f electrons of Sm are held in the core, so any band edge, level or trapping that they would bring is left out.", "O₂ is taken as no richer than at 1000 K and 1 bar, and all else is at 0 K.", "The remaining notes are on the crystal's structure and ground state.", "The gap in r²SCAN is typically 20 to 30% too narrow, by our tests."], "caution": "Some of these results are doubtful; see the notes after them.", "structure": {"cell": {"a": 7.904, "c": 6.739}, "sites": [["Ga", "9b", 0.1299, 0.8701, 0], ["P", "3a", 0, 0, 0.5894], ["O", "3a", 0, 0, 0.8238], ["O", "9b", 0.207, 0.793, 0.772], ["O", "9b", 0.2265, 0.7735, 0.1965]], "relaxed_in": "r²SCAN", "starting_structure": "a measured one from the Crystallography Open Database"}, "values": {"host_band_gap_eV": 5.43, "stable_charges": [2, 1, 0], "further_charges_may_be_stable": true, "transition_levels": [{"charges": "+2/+1", "above_valence_band_eV": null, "below_conduction_band_eV": null}, {"charges": "+1/0", "above_valence_band_eV": 1.48, "below_conduction_band_eV": 3.96, "kind": "hole localised at the defect"}], "formation_energy_with_fermi_level_at_valence_band_top_eV": {"+2": 0.33, "+1": 1.32, "0": 2.8}, "formation_energy_with_fermi_level_in_mid_gap_eV": 2.8, "growth_for_these_energies": {"favours_the_defect": "most", "chemical_potentials_from_elements_at_0_K_eV": {"Sm": -9.31, "Ga": -3.57}, "in_equilibrium_with": ["solid Ga₂O₃ from the Materials Project", "solid SmPO₄ from the Materials Project"]}, "unpaired_electrons_outside_4f_shells": {"+2": 0, "+1": 1, "0": 0}, "capture_of_a_carrier": {"charge_before": 1, "captures": "electron", "zero_phonon_line_eV": 3.96, "relaxation_energy_eV": 1.79, "mean_phonon_energy_meV": 75, "huang_rhys_factor": null, "classical_barrier_to_nonradiative_capture_eV": 0.66, "emission_peak_if_radiative_eV": 2.17, "emission_width_at_300_K_eV": 0.91}}, "ground_state": {"method": "r²SCAN", "program": "our DFT code", "energy_above_hull_meV_per_atom": 0, "magnetic_order": "none"}, "notes_on_the_results": {"notes": ["Aligned by the mean electrostatic potential, HSE06's valence-band top lies 0.85 eV below r²SCAN's, and its conduction-band bottom 0.39 eV above r²SCAN's, whose gap is 4.20 eV with the supercell's settings. Unless it is said below, a deep level stays put while those edges move, so its depth changes by that edge's shift.", "The level (+2/+1) isn't settled, since if the localised hole comes out too deep, it comes out too near the valence band. The crossing (+2/0) doesn't depend on that, and lies 1.24 eV above the valence-band top. At the level (+1/0) the hole is localised on a pair of O that were 2.43 Å apart. Its energy is taken from the orbital that it empties, in the distorted cell with that orbital filled, since r²SCAN would spread it out, and moves with the valence-band top from r²SCAN to HSE06.", "At a charge of 0, it has 5 O at 2.12 to 2.34 Å, where Ga had 5 O at 1.86 to 2.14 Å, and 2 O atoms have moved 0.6 to 0.8 Å off their sites. At a charge of +2, it has 5 O at 2.15 to 2.51 Å, where Ga had 5 O at 1.86 to 2.14 Å, and lies 0.6 Å off the site, and one O atom has moved 1.3 Å away from the defect's site, and two O have formed a bond of 1.47 Å. At a charge of +3, with one unpaired electron and 78% of the atoms' spin on two O, it has 7 O at 2.16 to 2.59 Å, where Ga had 5 O at 1.86 to 2.14 Å, and lies 0.8 Å off the site, and one O atom has moved 1.3 Å away from the defect's site, and two O have formed a bond of 1.47 Å. At a charge of +1 the defect has the localised hole. It is shared by two O, which close from 2.43 to 2.07 Å and hold 48% and 32% of its orbital.", "At a charge of +1 the defect can capture an electron from the conduction-band bottom, which frees 3.96 eV. The atoms then move, by 7.0 amu^½ Å in mass-weighted distance, and give 1.79 eV to phonons, so the emission peaks at 2.17 eV. Of that relaxation, 0.37 eV is the correction for the cell's size, mostly for the ions' polarisation beyond it. The motion and its forces are only those within the cell. By the forces that set off that motion, the phonons' mean energy is 75 meV, and so the Huang–Rhys factor is 24. That makes the band 0.86 eV wide at half its height in the cold, and 0.91 eV at 300 K. The two states' parabolas cross 0.66 eV up, which is the classical barrier to capture without light. Any error in HSE06's gap passes into these energies. Stiff modes rule the phonons' mean energy, and far softer ones the atoms' motion, so that Huang–Rhys factor can't be trusted. This isn't the light of a transition within Sm's own d or f shells, which wasn't calculated. In our tests in GaN, this method's emission peaks were 0.15 to 0.9 eV too low.", "At a charge of +3 the last hole lies on the host, is repelled by the defect, and is bound by less than the valence-band top moves from r²SCAN to HSE06, so that charge isn't counted. By this method a hole also traps itself in the perfect crystal, by 0.89 eV, so no more than the rest of its depth binds it to the defect. Whether a charge more positive than +2 is stable isn't known, since that turns on an energy that this method can't give.", "These numbers aren't settled, and are only for information. With the Fermi level at the valence-band top, the formation energy came out at −0.04 eV at a charge of +3. Counted from the valence-band top, the runs put the level (+3/+2) at 0.37 eV and the level (+2/+1) at 1.00 eV.", "The charge +1 is stable by only 0.24 eV, which is within this method's error, so it may not be stable at all. An electron that might trap itself beside it wasn't sought. This Sm has no valence electron left to give once the defect's charge is 0, so at +2 the further holes are on the host's atoms. Only the nearest neighbours are listed, so longer bonds may be left out. HSE06 often makes so wide a gap too narrow, by a few tenths of an eV or, in the widest, by over 2 eV, so levels may lie further from one edge or both than is given, and one just inside the true gap may be missed. The edges' error also passes into the formation energies of charged states, and of those with a shallow or localised carrier."]}, "run_times": {"this_property": ["Our DFT code, r²SCAN single point (11 atoms, 100 k-points): 9 s on 4 vCPUs (AMD EPYC).", "Our DFT code, HSE06 single point with band energies (11 atoms, 54 k-points, bands at 3 k-points): 27 s on 16 vCPUs (AMD EPYC).", "Our DFT code, r²SCAN single point with band energies (11 atoms, 160 k-points, bands at 4 k-points): 14 s on 4 vCPUs (AMD EPYC).", "Our DFT code, r²SCAN DFPT Γ-point phonons, permittivity and Born charges with their ground state (11 atoms, 100 k-points, further k-points of its own for the field's response): 19 s on 16 vCPUs (AMD EPYC).", "pydefect, finite-size charge corrections, 28 runs: 2 to 8 s each on 4 vCPUs (AMD EPYC), summing to 77 s.", "Its runs, timed or not, include those on the perfect crystal, and any on an element, but not those behind its hull of competing phases."]}}